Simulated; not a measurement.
{"series": "A free film of a compound in the phase tetragonal (P4₂/nmc) with (110) faces, 6 layers of cations thick, at its crystal's own lattice, with 2 × (O added as a peroxide) on each face of the cell", "what_changes": "the compound", "about": "These values are gathered from the members' own records, and the series may have further members that aren't given here. A pair of members is compared in the methods that have both. The methods disagree on it if two put it in opposite orders, each by more than any stated margin, and it's otherwise too close to tell if one is within that margin. Signs are counted likewise. A percentage is null where the mean size is within the margin. Agreement between methods doesn't show that they're right.", "quantities": [{"quantity": "the mean surface energy of its two faces, against free O2 at 0 K, in J/m²", "methods_and_checks": ["Single points, in VASP unless another code is named, on r²SCAN+rVV10 structures that the learned potential PET-MAD searched, at 0 K with static nuclei. One-shot HSE06 is HSE06's energy and levels on r²SCAN+rVV10's orbitals, without self-consistency. It hasn't been checked against measurements. A search with twice the effort, from another seed, found a lower form, by over 0.02 J/m², in 3 of 34 films with an ending or moved ions that keep their phase. The largest gain was 0.09 J/m², or 8% of their mean surface energy. The records give the forms so found, but a film with no such start may have missed as much."], "members": [{"member": "HfO2", "note": "A film that we count as having left this phase is 0.17 J/m² lower in r²SCAN+rVV10. Any faces with which it leaves its phase are passed over, so its faces needn't be those that it has at other thicknesses.", "r²SCAN+rVV10": 2.017, "r²SCAN": 1.918, "PBEsol": 1.681, "LDA": 1.554, "one-shot HSE06": 2.024, "HSE06": 2.013}, {"member": "ZrO2", "note": "A film that we count as having left this phase is 0.06 J/m² lower in r²SCAN+rVV10. The bare film that its change counts from is only metastable, 0.54 J/m² over one that has left the phase, in r²SCAN+rVV10.", "r²SCAN+rVV10": 1.946, "r²SCAN": 1.858, "PBEsol": 1.652, "LDA": 1.52, "one-shot HSE06": 2.001, "HSE06": 1.983}, {"member": "Hf0.5Zr0.5O2", "note": "A film that we count as having left this phase is 0.12 J/m² lower in r²SCAN+rVV10. Any faces with which it leaves its phase are passed over, so its faces needn't be those that it has at other thicknesses. The bare film that its change counts from is only metastable, 0.64 J/m² over one that has left the phase, in r²SCAN+rVV10.", "r²SCAN+rVV10": 1.98, "r²SCAN": 1.886, "PBEsol": 1.666, "LDA": 1.536, "one-shot HSE06": 2.012, "HSE06": 1.998}], "agreement": {"margin": 0.02, "all methods": {"on_each_member's_sign": {"agree": 3, "disagree": 0}, "on_each_pair's_order": {"agree": 1, "disagree": 0, "too_close_to_tell": 2}}, "r²SCAN against r²SCAN+rVV10": {"on_each_member's_sign": {"agree": 3, "disagree": 0}, "on_each_pair's_order": {"agree": 3, "disagree": 0}, "mean_difference": -0.0937, "mean_absolute_difference_as_percent_of_the_mean_size": 4.7, "mean_absolute_difference_in_changes_between_members_as_percent_of_their_mean_size": 15.5}, "PBEsol against r²SCAN+rVV10": {"on_each_member's_sign": {"agree": 3, "disagree": 0}, "on_each_pair's_order": {"agree": 1, "disagree": 0, "too_close_to_tell": 2}, "mean_difference": -0.315, "mean_absolute_difference_as_percent_of_the_mean_size": 15.9, "mean_absolute_difference_in_changes_between_members_as_percent_of_their_mean_size": 59.2}, "LDA against r²SCAN+rVV10": {"on_each_member's_sign": {"agree": 3, "disagree": 0}, "on_each_pair's_order": {"agree": 1, "disagree": 0, "too_close_to_tell": 2}, "mean_difference": -0.444, "mean_absolute_difference_as_percent_of_the_mean_size": 22.4, "mean_absolute_difference_in_changes_between_members_as_percent_of_their_mean_size": 52.1}, "one-shot HSE06 against r²SCAN+rVV10": {"on_each_member's_sign": {"agree": 3, "disagree": 0}, "on_each_pair's_order": {"agree": 1, "disagree": 0, "too_close_to_tell": 2}, "mean_difference": 0.0313, "mean_absolute_difference_as_percent_of_the_mean_size": 1.6, "mean_absolute_difference_in_changes_between_members_as_percent_of_their_mean_size": 67.6}, "HSE06 against r²SCAN+rVV10": {"on_each_member's_sign": {"agree": 3, "disagree": 0}, "on_each_pair's_order": {"agree": 1, "disagree": 0, "too_close_to_tell": 2}, "mean_difference": 0.017, "mean_absolute_difference_as_percent_of_the_mean_size": 1.0, "mean_absolute_difference_in_changes_between_members_as_percent_of_their_mean_size": 57.7}}}, {"quantity": "the film's energy over the compound's usual crystal, against free O2 at 0 K, in meV per cation", "methods_and_checks": ["Single points, in VASP unless another code is named, on r²SCAN+rVV10 structures that the learned potential PET-MAD searched, at 0 K with static nuclei. One-shot HSE06 is HSE06's energy and levels on r²SCAN+rVV10's orbitals, without self-consistency. It hasn't been checked against measurements. A search with twice the effort, from another seed, found a lower form, by over 0.02 J/m², in 3 of 34 films with an ending or moved ions that keep their phase. The largest gain was 0.09 J/m², or 8% of their mean surface energy. The records give the forms so found, but a film with no such start may have missed as much."], "members": [{"member": "HfO2", "note": "A film that we count as having left this phase is 0.17 J/m² lower in r²SCAN+rVV10. Any faces with which it leaves its phase are passed over, so its faces needn't be those that it has at other thicknesses.", "r²SCAN+rVV10": 673.3, "r²SCAN": 666.2, "PBEsol": 589.6, "LDA": 534.8, "one-shot HSE06": 702.9, "HSE06": 699.2}, {"member": "ZrO2", "note": "A film that we count as having left this phase is 0.06 J/m² lower in r²SCAN+rVV10. The bare film that its change counts from is only metastable, 0.54 J/m² over one that has left the phase, in r²SCAN+rVV10.", "r²SCAN+rVV10": 596.4, "r²SCAN": 591.0, "PBEsol": 533.2, "LDA": 473.0, "one-shot HSE06": 647.3, "HSE06": 641.1}, {"member": "Hf0.5Zr0.5O2", "note": "A film that we count as having left this phase is 0.12 J/m² lower in r²SCAN+rVV10. Any faces with which it leaves its phase are passed over, so its faces needn't be those that it has at other thicknesses. The bare film that its change counts from is only metastable, 0.64 J/m² over one that has left the phase, in r²SCAN+rVV10.", "r²SCAN+rVV10": 635.1, "r²SCAN": 628.7, "PBEsol": 561.3, "LDA": 503.8, "one-shot HSE06": 674.9, "HSE06": 669.9}], "agreement": {"margin": 3.0, "all methods": {"on_each_member's_sign": {"agree": 3, "disagree": 0}, "on_each_pair's_order": {"agree": 3, "disagree": 0}}, "r²SCAN against r²SCAN+rVV10": {"on_each_member's_sign": {"agree": 3, "disagree": 0}, "on_each_pair's_order": {"agree": 3, "disagree": 0}, "mean_difference": -6.3, "mean_absolute_difference_as_percent_of_the_mean_size": 1.0, "mean_absolute_difference_in_changes_between_members_as_percent_of_their_mean_size": 2.2}, "PBEsol against r²SCAN+rVV10": {"on_each_member's_sign": {"agree": 3, "disagree": 0}, "on_each_pair's_order": {"agree": 3, "disagree": 0}, "mean_difference": -73.6, "mean_absolute_difference_as_percent_of_the_mean_size": 11.6, "mean_absolute_difference_in_changes_between_members_as_percent_of_their_mean_size": 26.7}, "LDA against r²SCAN+rVV10": {"on_each_member's_sign": {"agree": 3, "disagree": 0}, "on_each_pair's_order": {"agree": 3, "disagree": 0}, "mean_difference": -131.0, "mean_absolute_difference_as_percent_of_the_mean_size": 20.6, "mean_absolute_difference_in_changes_between_members_as_percent_of_their_mean_size": 19.6}, "one-shot HSE06 against r²SCAN+rVV10": {"on_each_member's_sign": {"agree": 3, "disagree": 0}, "on_each_pair's_order": {"agree": 3, "disagree": 0}, "mean_difference": 40.1, "mean_absolute_difference_as_percent_of_the_mean_size": 6.3, "mean_absolute_difference_in_changes_between_members_as_percent_of_their_mean_size": 27.7}, "HSE06 against r²SCAN+rVV10": {"on_each_member's_sign": {"agree": 3, "disagree": 0}, "on_each_pair's_order": {"agree": 3, "disagree": 0}, "mean_difference": 35.1, "mean_absolute_difference_as_percent_of_the_mean_size": 5.5, "mean_absolute_difference_in_changes_between_members_as_percent_of_their_mean_size": 24.4}}}, {"quantity": "the film's gap, in eV", "methods_and_checks": ["Single points, in VASP unless another code is named, on r²SCAN+rVV10 structures that the learned potential PET-MAD searched, at 0 K with static nuclei. One-shot HSE06 is HSE06's energy and levels on r²SCAN+rVV10's orbitals, without self-consistency. The crystals' ionisation energies in HSE06, one-shot or self-consistent, against 9 from photoemission on oxides and GaN: 7% off on average (our mark is 10%), and 3 are too large in size; the changes between them are 71% off (mark 50%), and 24 of 27 go the right way. This missed our marks. A search with twice the effort, from another seed, found a lower form, by over 0.02 J/m², in 3 of 34 films with an ending or moved ions that keep their phase. The largest gain was 0.09 J/m², or 8% of their mean surface energy. The records give the forms so found, but a film with no such start may have missed as much. One-shot gaps are wider than self-consistent ones by 10% in TiO2, 32% in CeO2, and within 5% of them in our other compounds that had both."], "members": [{"member": "HfO2", "note": "A film that we count as having left this phase is 0.17 J/m² lower in r²SCAN+rVV10. Any faces with which it leaves its phase are passed over, so its faces needn't be those that it has at other thicknesses.", "r²SCAN+rVV10": 3.47, "one-shot HSE06": 5.01, "HSE06": 4.93}, {"member": "ZrO2", "note": "A film that we count as having left this phase is 0.06 J/m² lower in r²SCAN+rVV10. The bare film that its change counts from is only metastable, 0.54 J/m² over one that has left the phase, in r²SCAN+rVV10.", "r²SCAN+rVV10": 3.21, "one-shot HSE06": 4.68, "HSE06": 4.53}, {"member": "Hf0.5Zr0.5O2", "note": "A film that we count as having left this phase is 0.12 J/m² lower in r²SCAN+rVV10. Any faces with which it leaves its phase are passed over, so its faces needn't be those that it has at other thicknesses. The bare film that its change counts from is only metastable, 0.64 J/m² over one that has left the phase, in r²SCAN+rVV10.", "r²SCAN+rVV10": 3.3, "one-shot HSE06": 4.8, "HSE06": 4.69}], "agreement": {"margin": 0.05, "all methods": {"on_each_member's_sign": {"agree": 3, "disagree": 0}, "on_each_pair's_order": {"agree": 3, "disagree": 0}}, "one-shot HSE06 against r²SCAN+rVV10": {"on_each_member's_sign": {"agree": 3, "disagree": 0}, "on_each_pair's_order": {"agree": 3, "disagree": 0}, "mean_difference": 1.5, "mean_absolute_difference_as_percent_of_the_mean_size": 45.2, "mean_absolute_difference_in_changes_between_members_as_percent_of_their_mean_size": 26.9}, "HSE06 against r²SCAN+rVV10": {"on_each_member's_sign": {"agree": 3, "disagree": 0}, "on_each_pair's_order": {"agree": 3, "disagree": 0}, "mean_difference": 1.39, "mean_absolute_difference_as_percent_of_the_mean_size": 41.8, "mean_absolute_difference_in_changes_between_members_as_percent_of_their_mean_size": 53.8}}}, {"quantity": "the crystal's ionisation energy through the film's faces, as their mean, in eV", "methods_and_checks": ["Single points, in VASP unless another code is named, on r²SCAN+rVV10 structures that the learned potential PET-MAD searched, at 0 K with static nuclei. One-shot HSE06 is HSE06's energy and levels on r²SCAN+rVV10's orbitals, without self-consistency. The crystals' ionisation energies in HSE06, one-shot or self-consistent, against 9 from photoemission on oxides and GaN: 7% off on average (our mark is 10%), and 3 are too large in size; the changes between them are 71% off (mark 50%), and 24 of 27 go the right way. This missed our marks. A search with twice the effort, from another seed, found a lower form, by over 0.02 J/m², in 3 of 34 films with an ending or moved ions that keep their phase. The largest gain was 0.09 J/m², or 8% of their mean surface energy. The records give the forms so found, but a film with no such start may have missed as much. One-shot gaps are wider than self-consistent ones by 10% in TiO2, 32% in CeO2, and within 5% of them in our other compounds that had both."], "members": [{"member": "HfO2", "note": "A film that we count as having left this phase is 0.17 J/m² lower in r²SCAN+rVV10. Any faces with which it leaves its phase are passed over, so its faces needn't be those that it has at other thicknesses.", "r²SCAN+rVV10": 8.49, "one-shot HSE06": 9.2, "HSE06": 9.23}, {"member": "ZrO2", "note": "A film that we count as having left this phase is 0.06 J/m² lower in r²SCAN+rVV10. The bare film that its change counts from is only metastable, 0.54 J/m² over one that has left the phase, in r²SCAN+rVV10.", "r²SCAN+rVV10": 8.43, "one-shot HSE06": 9.16, "HSE06": 9.19}, {"member": "Hf0.5Zr0.5O2", "note": "A film that we count as having left this phase is 0.12 J/m² lower in r²SCAN+rVV10. Any faces with which it leaves its phase are passed over, so its faces needn't be those that it has at other thicknesses. The bare film that its change counts from is only metastable, 0.64 J/m² over one that has left the phase, in r²SCAN+rVV10.", "r²SCAN+rVV10": 8.48, "one-shot HSE06": 9.18, "HSE06": 9.21}], "agreement": {"margin": 0.05, "all methods": {"on_each_member's_sign": {"agree": 3, "disagree": 0}, "on_each_pair's_order": {"agree": 0, "disagree": 0, "too_close_to_tell": 3}}, "one-shot HSE06 against r²SCAN+rVV10": {"on_each_member's_sign": {"agree": 3, "disagree": 0}, "on_each_pair's_order": {"agree": 0, "disagree": 0, "too_close_to_tell": 3}, "mean_difference": 0.713, "mean_absolute_difference_as_percent_of_the_mean_size": 8.4, "mean_absolute_difference_in_changes_between_members_as_percent_of_their_mean_size": null}, "HSE06 against r²SCAN+rVV10": {"on_each_member's_sign": {"agree": 3, "disagree": 0}, "on_each_pair's_order": {"agree": 0, "disagree": 0, "too_close_to_tell": 3}, "mean_difference": 0.743, "mean_absolute_difference_as_percent_of_the_mean_size": 8.8, "mean_absolute_difference_in_changes_between_members_as_percent_of_their_mean_size": null}}}, {"quantity": "the energy of the change from the bare film, against free O2 at 0 K, in eV for each (O added as a peroxide)", "methods_and_checks": ["Single points, in VASP unless another code is named, on r²SCAN+rVV10 structures that the learned potential PET-MAD searched, at 0 K with static nuclei. One-shot HSE06 is HSE06's energy and levels on r²SCAN+rVV10's orbitals, without self-consistency. It hasn't been checked against measurements. A search with twice the effort, from another seed, found a lower form, by over 0.02 J/m², in 3 of 34 films with an ending or moved ions that keep their phase. The largest gain was 0.09 J/m², or 8% of their mean surface energy. The records give the forms so found, but a film with no such start may have missed as much."], "members": [{"member": "HfO2", "note": "A film that we count as having left this phase is 0.17 J/m² lower in r²SCAN+rVV10. Any faces with which it leaves its phase are passed over, so its faces needn't be those that it has at other thicknesses.", "r²SCAN+rVV10": -0.218, "r²SCAN": -0.067, "PBEsol": -0.197, "LDA": -0.568, "one-shot HSE06": 0.128, "HSE06": 0.123}, {"member": "ZrO2", "note": "A film that we count as having left this phase is 0.06 J/m² lower in r²SCAN+rVV10. The bare film that its change counts from is only metastable, 0.54 J/m² over one that has left the phase, in r²SCAN+rVV10.", "r²SCAN+rVV10": -0.158, "r²SCAN": -0.014, "PBEsol": -0.143, "LDA": -0.522, "one-shot HSE06": 0.178, "HSE06": 0.164}, {"member": "Hf0.5Zr0.5O2", "note": "A film that we count as having left this phase is 0.12 J/m² lower in r²SCAN+rVV10. Any faces with which it leaves its phase are passed over, so its faces needn't be those that it has at other thicknesses. The bare film that its change counts from is only metastable, 0.64 J/m² over one that has left the phase, in r²SCAN+rVV10.", "r²SCAN+rVV10": -0.174, "r²SCAN": -0.027, "PBEsol": -0.161, "LDA": -0.534, "one-shot HSE06": 0.163, "HSE06": 0.153}], "agreement": {"margin": 0.03, "all methods": {"on_each_member's_sign": {"agree": 0, "disagree": 3}, "on_each_pair's_order": {"agree": 1, "disagree": 0, "too_close_to_tell": 2}}, "r²SCAN against r²SCAN+rVV10": {"on_each_member's_sign": {"agree": 1, "disagree": 0, "too_close_to_tell": 2}, "on_each_pair's_order": {"agree": 2, "disagree": 0, "too_close_to_tell": 1}, "mean_difference": 0.147, "mean_absolute_difference_as_percent_of_the_mean_size": 80.4, "mean_absolute_difference_in_changes_between_members_as_percent_of_their_mean_size": 11.7}, "PBEsol against r²SCAN+rVV10": {"on_each_member's_sign": {"agree": 3, "disagree": 0}, "on_each_pair's_order": {"agree": 2, "disagree": 0, "too_close_to_tell": 1}, "mean_difference": 0.0163, "mean_absolute_difference_as_percent_of_the_mean_size": 8.9, "mean_absolute_difference_in_changes_between_members_as_percent_of_their_mean_size": 13.3}, "LDA against r²SCAN+rVV10": {"on_each_member's_sign": {"agree": 3, "disagree": 0}, "on_each_pair's_order": {"agree": 2, "disagree": 0, "too_close_to_tell": 1}, "mean_difference": -0.358, "mean_absolute_difference_as_percent_of_the_mean_size": 195.3, "mean_absolute_difference_in_changes_between_members_as_percent_of_their_mean_size": 23.3}, "one-shot HSE06 against r²SCAN+rVV10": {"on_each_member's_sign": {"agree": 0, "disagree": 3}, "on_each_pair's_order": {"agree": 2, "disagree": 0, "too_close_to_tell": 1}, "mean_difference": 0.34, "mean_absolute_difference_as_percent_of_the_mean_size": 185.3, "mean_absolute_difference_in_changes_between_members_as_percent_of_their_mean_size": 16.7}, "HSE06 against r²SCAN+rVV10": {"on_each_member's_sign": {"agree": 0, "disagree": 3}, "on_each_pair's_order": {"agree": 1, "disagree": 0, "too_close_to_tell": 2}, "mean_difference": 0.33, "mean_absolute_difference_as_percent_of_the_mean_size": 180.0, "mean_absolute_difference_in_changes_between_members_as_percent_of_their_mean_size": 31.7}}}, {"quantity": "the mean surface stress, in N/m", "methods_and_checks": ["Single points, in VASP unless another code is named, on r²SCAN+rVV10 structures that the learned potential PET-MAD searched, at 0 K with static nuclei. One-shot HSE06 is HSE06's energy and levels on r²SCAN+rVV10's orbitals, without self-consistency. It hasn't been checked against measurements. A search with twice the effort, from another seed, found a lower form, by over 0.02 J/m², in 3 of 34 films with an ending or moved ions that keep their phase. The largest gain was 0.09 J/m², or 8% of their mean surface energy. The records give the forms so found, but a film with no such start may have missed as much."], "members": [{"member": "HfO2", "note": "A film that we count as having left this phase is 0.17 J/m² lower in r²SCAN+rVV10. Any faces with which it leaves its phase are passed over, so its faces needn't be those that it has at other thicknesses.", "r²SCAN+rVV10": 8.59}, {"member": "ZrO2", "note": "A film that we count as having left this phase is 0.06 J/m² lower in r²SCAN+rVV10. The bare film that its change counts from is only metastable, 0.54 J/m² over one that has left the phase, in r²SCAN+rVV10.", "r²SCAN+rVV10": 7.66}, {"member": "Hf0.5Zr0.5O2", "note": "A film that we count as having left this phase is 0.12 J/m² lower in r²SCAN+rVV10. Any faces with which it leaves its phase are passed over, so its faces needn't be those that it has at other thicknesses. The bare film that its change counts from is only metastable, 0.64 J/m² over one that has left the phase, in r²SCAN+rVV10.", "r²SCAN+rVV10": 8.09}]}]}